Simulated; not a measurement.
{"formula": "Zr5Ti7O24", "space_group": "Pc", "property": "point defect", "of": {"defect": "interstitial H"}, "method": {"name": "HSE06 supercell at one k-point, with the atoms held where r²SCAN left them after a search in PBEsol, and corrected for its size", "program": "VASP 6.6.1, with our DFT code for the band gap and the permittivities, and pydefect 0.10.1 for the correction", "known_error": "Hydrogen's levels were 0.09 eV from measured ones on average in eight semiconductors, though in wide gaps it came out deep where a shallow state is also seen."}, "notes": ["Charges from +1 to −3 were calculated, in a supercell of 144 atoms whose images lie 10.7 Å apart. There, at one mean-value k-point, away from Γ, VASP relaxed 17 defect structures with PBEsol, and then, with r²SCAN, the best at each charge that the defect held. A relaxation stops, often at its first step in the second functional, once it is predicted to gain under 4 meV more in the first or 8 meV in the second, and that gain is counted. One that runs out of steps may have up to 50 meV left. The size correction (after Kumagai and Oba) uses a static permittivity of 22 to 65 by axis.", "The study in r²SCAN has these doubts. A charge more negative than −1 would be unusual for this defect, and isn't counted. Its last electrons may be trapped on the host's atoms beside it. Whether a charge more negative than −1 is stable isn't known, since that turns on an energy that this method can't give. The hybrid ran only on its structures, so a level beside a charge of −2 isn't settled here either.", "Only its likeliest places were calculated, so a lower one may have been missed. Only the nearest neighbours are listed, so longer bonds may be left out.", "In such a compound of Ti, HSE06's gap may be too wide as well as too narrow, and the levels' depths err with it.", "The remaining notes are on the crystal's structure and ground state.", "In a wide-gap oxide of Ti, V, Nb, Ta, Mo or W, the gap in r²SCAN is typically 0 to 15% below the measured edge of absorption, by our tests."], "caution": "Some of these results are doubtful; see the notes after them.", "structure": {"cell": {"a": 5.352, "b": 14.392, "c": 11.375, "beta": 118.16}, "sites": [["Zr", "2a", 0, 0.0793, 0], ["Zr", "2a", -0.0001, 0.2516, 0.466], ["Zr", "2a", 0.2874, 0.2568, 0.2207], ["Zr", "2a", 0.4994, 0.2549, 0.9707], ["Zr", "2a", 0.7786, 0.251, 0.7159], ["Ti", "2a", 0.2982, 0.4179, 0.6835], ["Ti", "2a", 0.3534, 0.0835, 0.7489], ["Ti", "2a", 0.4155, 0.4204, 0.4347], ["Ti", "2a", 0.4724, 0.0847, 0.4928], ["Ti", "2a", 0.8022, 0.4223, 0.1843], ["Ti", "2a", 0.8403, 0.0845, 0.2418], ["Ti", "2a", 0.9175, 0.419, 0.9337], ["O", "2a", 0.0141, 0.3302, 0.6259], ["O", "2a", 0.0565, 0.34, 0.328], ["O", "2a", 0.072, 0.0065, 0.1698], ["O", "2a", 0.0834, 0.3317, 0.8738], ["O", "2a", 0.0777, 0.0225, 0.4038], ["O", "2a", 0.1894, 0.4887, 0.5177], ["O", "2a", 0.1939, 0.1678, 0.8156], ["O", "2a", 0.198, 0.4902, 0.2686], ["O", "2a", 0.2263, 0.1692, 0.3536], ["O", "2a", 0.2847, 0.1814, 0.065], ["O", "2a", 0.3235, 0.1621, 0.6029], ["O", "2a", 0.4477, 0.3372, 0.5779], ["O", "2a", 0.5115, 0.3382, 0.1253], ["O", "2a", 0.5539, 0.3383, 0.8287], ["O", "2a", 0.5504, 0.0024, 0.6509], ["O", "2a", 0.5774, 0.0079, 0.909], ["O", "2a", 0.5922, 0.3347, 0.3775], ["O", "2a", 0.6928, 0.4904, 0.0182], ["O", "2a", 0.6956, 0.4869, 0.7674], ["O", "2a", 0.6945, 0.1738, 0.3105], ["O", "2a", 0.7139, 0.1636, 0.8478], ["O", "2a", 0.7669, 0.1699, 0.5606], ["O", "2a", 0.8276, 0.1657, 0.1039], ["O", "2a", 0.9457, 0.339, 0.0776]], "relaxed_in": "r²SCAN", "starting_structure": "a calculated one from the Materials Project"}, "values": {"host_band_gap_eV": 4.84, "stable_charges": null, "transition_levels": [{"charges": "+1/0", "above_valence_band_eV": 4.03, "below_conduction_band_eV": 0.81}]}, "ground_state": {"method": "r²SCAN", "program": "our DFT code", "energy_above_hull_meV_per_atom": 13, "magnetic_order": "none"}, "notes_on_the_results": {"notes": ["VASP then ran HSE06 on five of the defect's structures and on the perfect cell, with the atoms held. Those are the states that were stable in r²SCAN or might become so, and the hybrid hasn't tested any other charge. The valence-band top is the perfect cell's highest level, moved by r²SCAN's step from its k-point to the true top, and the gap of 4.8 eV is HSE06's by our DFT code.", "At a charge of −1 it was run only without spin, between two states that have spin. So a lower state there may have been missed, and the level that skips it isn't settled.", "As the Fermi level rises through the gap, the defect's charge seems to go from +1 to 0, then −2. (+1/0) lies 4.03 eV above the valence-band top and 0.81 eV below the conduction-band bottom. (0/−2) isn't settled, and came out 4.28 eV above the valence-band top and 0.55 eV below the conduction-band bottom. It takes more than one electron at once, but there the charge −1 lies 0.09 eV higher, so near that a negative U isn't shown.", "Counting from the valence-band top, the study from r²SCAN's energies, in the same gap, has (+1/−1) at 4.03 eV; (−1/−2) at 4.10 eV; (−2/−3) at 4.81 eV. Not all of that study's levels are settled.", "At a charge of +1, it has 1 O at 0.99 Å. At a charge of 0, with one unpaired electron and 82% of the atoms' spin on one Ti, it has 1 O at 0.99 Å. At a charge of −2, with one unpaired electron and 57% of the atoms' spin on one Ti, it has 2 Ti at 1.95 Å, 1 Zr at 2.06 Å and 4 O at 2.06 to 2.30 Å.", "At a charge of −2, HSE06 leaves a force of 1.0 eV/Å, net of any in the perfect cell, on an atom, so that state might gain up to some tenths of an eV by relaxing."]}, "run_times": {"this_property": ["Our DFT code, r²SCAN single point (72 atoms, 20 k-points): 83 s on 4 vCPUs (Intel Xeon 6975P-C).", "Our DFT code, HSE06 single point with band energies (72 atoms, 8 k-points, bands at 3 k-points): 11 min on 32 vCPUs (Intel Xeon).", "Our DFT code, r²SCAN single point with band energies (72 atoms, 24 k-points, bands at 4 k-points): 99 s on 4 vCPUs (AMD EPYC 9R45).", "Our DFT code, r²SCAN DFPT Γ-point phonons, permittivity and Born charges with their ground state (72 atoms, 20 k-points, further k-points of its own for the field's response): 17 min on 16 vCPUs (AMD EPYC).", "pydefect, finite-size charge corrections, 27 runs: 2 to 5 s each on 4 vCPUs, summing to 77 s.", "Its runs, timed or not, include those on the perfect crystal, and the semilocal search for the defect's structures."]}}